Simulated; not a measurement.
{"formula": "BaSrAg2Te2F2", "space_group": "P4mm", "property": "point defect", "of": {"defect": "F vacancy"}, "method": {"name": "HSE06 supercell at one k-point, with the atoms held where r²SCAN left them after a search in PBEsol, and corrected for its size", "program": "VASP 6.6.1, with our DFT code for the band gap and the permittivities, and pydefect 0.10.1 for the correction", "known_error": "Seven anion vacancies' levels were 0.5 eV from measured ones on average."}, "notes": ["Charges from +1 to −1 were calculated, in a supercell of 48 atoms whose images lie 9.9 Å apart. There, at one mean-value k-point, away from Γ, VASP relaxed six defect structures with PBEsol, and then, with r²SCAN, the best at each charge that the defect held. A relaxation stops, often at its first step in the second functional, once it is predicted to gain under 4 meV more in the first or 8 meV in the second, and that gain is counted. One that runs out of steps may have up to 50 meV left. The size correction (after Kumagai and Oba) uses a static permittivity of 13.2 to 13.9 by axis.", "The remaining notes are on the crystal's structure and ground state.", "r²SCAN puts Cu's and Ag's filled d levels too high, so such a compound's gap is typically 0.6 to 1.1 eV too narrow, and can close.", "With spin–orbit coupling a gap in r²SCAN is usually too narrow, so it needn't be nearer the real one than the gap without."], "structure": {"cell": {"a": 4.439, "c": 9.715}, "sites": [["Ag", "2c", 0.5, 0, 0], ["Ba", "1a", 0, 0, 0.3634], ["Sr", "1b", 0.5, 0.5, 0.6436], ["Te", "1a", 0, 0, 0.8091], ["Te", "1b", 0.5, 0.5, 0.1925], ["F", "2c", 0.5, 0, 0.5159]], "relaxed_in": "r²SCAN", "starting_structure": "a calculated one from the Open Quantum Materials Database"}, "values": {"host_band_gap_eV": 2.29, "stable_charges": [1, 0], "transition_levels": [{"charges": "+1/0", "above_valence_band_eV": 1.52, "below_conduction_band_eV": 0.77}]}, "ground_state": {"method": "r²SCAN", "program": "our DFT code", "energy_above_hull_meV_per_atom": 7, "magnetic_order": "none"}, "notes_on_the_results": {"notes": ["VASP then ran HSE06 on three of the defect's structures and on the perfect cell, with the atoms held. Those are the states that were stable in r²SCAN or might become so, and the hybrid hasn't tested any other charge. The valence-band top is the perfect cell's highest level, moved by r²SCAN's step from its k-point to the true top, and the gap of 2.3 eV is HSE06's by our DFT code. These values leave out spin–orbit coupling, which narrows the ground state's gap by 0.20 eV.", "As the Fermi level rises through the gap, the defect's charge goes from +1 to 0. (+1/0) lies 1.52 eV above the valence-band top and 0.77 eV below the conduction-band bottom. No negative state was found to be stable in the gap (though the crossing (0/−1) lies only 0.18 eV inside the conduction band).", "Counting from the valence-band top, the study from r²SCAN's energies, in the same gap, has (+1/0) at 1.48 eV.", "At a charge of +1, its 2 nearest Sr (at first 2.54 Å away) move about 0.25 Å outwards, and its 2 nearest Ba (at first 2.67 Å away) move about 0.1 Å outwards. At a charge of 0, with one unpaired electron and 69% of the atoms' spin on two Ba and two Sr, its 2 nearest Sr (at first 2.54 Å away) move about 0.1 Å outwards, and its 2 nearest Ba (at first 2.67 Å away) move about 0.05 Å outwards."]}, "run_times": {"this_property": ["Our DFT code, r²SCAN single point (8 atoms, 75 k-points): 8 s on 4 vCPUs (AMD EPYC).", "Our DFT code, HSE06 single point with band energies (8 atoms, 75 k-points, bands at 1 k-point): 39 s on 16 vCPUs (AMD EPYC).", "Our DFT code, r²SCAN single point with band energies (8 atoms, 147 k-points, bands at 4 k-points): 11 s on 4 vCPUs (AMD EPYC).", "Our DFT code, r²SCAN DFPT Γ-point phonons, permittivity and Born charges with their ground state (8 atoms, 72 k-points, 200-point k-mesh for the density and further k-points of its own for the field's response): 34 s on 16 vCPUs (AMD EPYC).", "pydefect, finite-size charge corrections, 7 runs: 2 to 3 s each on 4 vCPUs, summing to 17 s.", "Its runs, timed or not, include those on the perfect crystal, and the semilocal search for the defect's structures."]}}